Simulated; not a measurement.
{"material": "amorphous Si₀.₉Ba₀.₁O₁.₃₈N₀.₃₅ on GaN", "family": "amorphous insulators on GaN and silicon carbide", "design": {"channel": "GaN", "host": "Si", "guest": "Ba", "share": 0.1, "nitrogen": 0.2}, "what": "one cell of amorphous Si₀.₉Ba₀.₁O₁.₃₈N₀.₃₅", "formula": "Ba4N14O57Si37", "method": "Quenched from the melt with the learned potential PET-MAD, which also gave the vibrations, and relaxed with its cell in r²SCAN (our DFT code). The gap with vibrations is from one snapshot, so its difference from the gap at rest is noisy. A gap is at Γ. It passes over one filled level for every 20 anions, and up to as many empty ones that are spread over fewer than ten atoms. The optical permittivity is from r²SCAN in VASP.", "check_against_measurements": {"summary": "Barriers for holes were compared with 18 photoemission values from three groups, mostly of simple oxides on GaN. A change of insulator within one group's values was 0.63 eV off, against 1.03 eV for predicting no change, but among the metal oxides alone it was hardly better than predicting no change. Barriers for electrons failed the same check (1.6 eV off, no better than no change), and oxynitrides, the interface's own dipole and the other properties are unchecked.", "properties": {"barrier for holes": {"bar": "missed, with an error in a change of 0.63 eV, where 0.5 was allowed and predicting no change gives 1.03", "least_change_taken_as_resolved": "0.65 eV"}}, "failed": {"barrier for electrons": "an error in a change of 1.63 eV, against a bar of 0.50 and 1.60 for predicting no change"}}, "known_limit": "Against 12 measured cases on GaN and SiC, ten of this method's conduction edges were within about 0.8 eV, as often high as low. MgO's was about 3 eV too low, and that of an oxide of Al and Ti 1.5 eV too high. So a change in the barrier for electrons between insulators was no better than predicting none.", "caveats": ["By our own rule, a cell is partly crystallised if its cations' strongest Bragg peak is over half a perfect crystal's. Glassy ones have 0.15 to 0.4 of it, and some lie between.", "The hybrid's gaps of these glasses can miss those of real films by about 2 eV either way. Silica's is 9.9 eV against a measured 8.9 (Afanas'ev and Stesmans, 2000), and MgO's barriers on GaN are 2.3 eV for holes and 0.1 for electrons, against a measured 1.2 and 2.8 (Supardan and colleagues, 2019)."], "quench_ps": 13.8, "partly_crystallised": false, "density_g_cm3": 2.752, "optical_permittivity_zz": 2.503, "gap_ev": {"r2scan": 4.65, "hse06": 5.62, "dielectric_dependent_pbe0": 7.751, "dielectric_dependent_pbe0_with_vibrations": 7.48}, "cations": {"Ba": {"anions_around": 5.75, "median_bond_angstrom": 2.821}, "Si": {"anions_around": 4.0, "median_bond_angstrom": 1.644}}, "largest_force_left_ev_angstrom": 0.05, "structure_from_learned_potential": {"lattice_angstrom": [[11.753, 0.0, 0.0], [0.0, 11.753, 0.0], [0.0, 0.0, 11.753]], "sites_fractional": [["O", 0.7923, 0.9626, 0.419], ["O", 0.4466, 0.7195, 0.1997], ["O", 0.4801, 0.9353, 0.1483], ["Si", 0.2826, 0.251, 0.4943], ["O", 0.4651, 0.1872, 0.2398], ["Si", 0.0278, 0.1565, 0.8858], ["Si", 0.1631, 0.2574, 0.0662], ["O", 0.464, 0.8142, 0.5611], ["Si", 0.1633, 0.2856, 0.6793], ["O", 0.0385, 0.2322, 0.0091], ["O", 0.353, 0.8198, 0.8067], ["O", 0.4348, 0.484, 0.6557], ["N", 0.8056, 0.1874, 0.99], ["N", 0.7525, 0.0032, 0.8555], ["O", 0.0379, 0.4674, 0.8857], ["Si", 0.6751, 0.374, 0.2535], ["Si", 0.1442, 0.378, 0.8604], ["Si", 0.8289, 0.72, 0.9426], ["O", 0.3782, 0.0363, 0.7577], ["Si", 0.5122, 0.2289, 0.1173], ["O", 0.5065, 0.1251, 0.03], ["Si", 0.8049, 0.0916, 0.7499], ["Si", 0.3507, 0.4215, 0.0099], ["Si", 0.3305, 0.668, 0.1289], ["O", 0.6754, 0.7887, 0.5134], ["N", 0.0596, 0.3171, 0.5753], ["O", 0.8932, 0.9969, 0.0639], ["O", 0.963, 0.5148, 0.6784], ["Si", 0.9956, 0.923, 0.0108], ["O", 0.9995, 0.3013, 0.3487], ["N", 0.2651, 0.1969, 0.627], ["O", 0.953, 0.5042, 0.2394], ["Ba", 0.1698, 0.7955, 0.3965], ["O", 0.9143, 0.4645, 0.4645], ["N", 0.3158, 0.5172, 0.1202], ["O", 0.3075, 0.6139, 0.7859], ["Si", 0.7841, 0.0507, 0.9977], ["O", 0.3115, 0.6204, 0.455], ["Si", 0.5717, 0.5173, 0.646], ["N", 0.6295, 0.4441, 0.7575], ["O", 0.5778, 0.6554, 0.6755], ["Ba", 0.039, 0.8422, 0.7383], ["N", 0.5273, 0.931, 0.9131], ["O", 0.7911, 0.6487, 0.0604], ["O", 0.5707, 0.9829, 0.4624], ["Si", 0.6732, 0.8961, 0.4227], ["Si", 0.8997, 0.9958, 0.5087], ["Si", 0.9196, 0.4148, 0.3327], ["Ba", 0.0487, 0.6146, 0.0829], ["N", 0.2224, 0.4105, 0.7409], ["O", 0.6449, 0.3254, 0.9165], ["O", 0.6673, 0.5087, 0.2056], ["Si", 0.2856, 0.0517, 0.6526], ["O", 0.187, 0.4974, 0.3217], ["Si", 0.4568, 0.2844, 0.3357], ["Si", 0.4455, 0.9272, 0.4819], ["O", 0.7129, 0.7787, 0.894], ["N", 0.0742, 0.0209, 0.9198], ["O", 0.8314, 0.0247, 0.6311], ["O", 0.3737, 0.3866, 0.2958], ["O", 0.7974, 0.4221, 0.0464], ["O", 0.35, 0.0073, 0.5334], ["O", 0.2203, 0.1315, 0.0762], ["O", 0.866, 0.6121, 0.8565], ["Si", 0.5666, 0.4487, 0.889], ["Si", 0.0453, 0.2271, 0.454], ["O", 0.1136, 0.5443, 0.5254], ["O", 0.155, 0.7341, 0.8918], ["O", 0.5758, 0.353, 0.3475], ["N", 0.6431, 0.2872, 0.1414], ["O", 0.6247, 0.4936, 0.5275], ["Si", 0.4876, 0.8441, 0.2486], ["O", 0.7951, 0.355, 0.3099], ["Si", 0.5855, 0.7797, 0.6209], ["O", 0.1126, 0.9199, 0.0947], ["Si", 0.9245, 0.497, 0.8086], ["O", 0.8444, 0.3842, 0.8103], ["O", 0.3074, 0.9665, 0.9653], ["Si", 0.0101, 0.4572, 0.5617], ["O", 0.9252, 0.135, 0.7973], ["O", 0.1842, 0.3234, 0.186], ["O", 0.9848, 0.8911, 0.5136], ["O", 0.6114, 0.5336, 0.9882], ["Si", 0.6541, 0.8953, 0.8455], ["O", 0.2219, 0.7154, 0.1937], ["N", 0.224, 0.3586, 0.9776], ["Si", 0.3452, 0.4863, 0.7594], ["N", 0.4223, 0.4506, 0.8853], ["Si", 0.7197, 0.3329, 0.7871], ["O", 0.6159, 0.8359, 0.3061], ["O", 0.1785, 0.1969, 0.4193], ["O", 0.3532, 0.7003, 0.9966], ["O", 0.6796, 0.9932, 0.0715], ["O", 0.9655, 0.115, 0.4723], ["Si", 0.5461, 0.9936, 0.0421], ["Si", 0.2291, 0.5139, 0.4552], ["Si", 0.7374, 0.2958, 0.0314], ["Si", 0.3913, 0.941, 0.8568], ["O", 0.4304, 0.3278, 0.071], ["Ba", 0.5199, 0.591, 0.3838], ["O", 0.402, 0.879, 0.3555], ["Si", 0.2862, 0.7176, 0.8741], ["O", 0.4091, 0.2236, 0.4471], ["O", 0.1745, 0.9805, 0.6683], ["O", 0.2755, 0.3901, 0.4989], ["Si", 0.7193, 0.5331, 0.0773], ["Si", 0.1871, 0.0106, 0.0148], ["O", 0.7257, 0.2088, 0.7295], ["N", 0.1074, 0.248, 0.807], ["Si", 0.2609, 0.4305, 0.2289], ["N", 0.941, 0.8011, 0.9641], ["O", 0.6203, 0.8735, 0.7137]]}, "structure_after_r2scan": {"lattice_angstrom": [[11.76, -0.243, -0.121], [-0.243, 11.489, -0.011], [-0.121, -0.011, 12.047]], "sites_fractional": [["O", 0.7917, 0.9681, 0.4268], ["O", 0.4456, 0.7185, 0.2099], ["O", 0.4802, 0.9337, 0.1505], ["Si", 0.287, 0.2545, 0.4942], ["O", 0.4661, 0.1806, 0.239], ["Si", 0.0292, 0.1563, 0.8764], ["Si", 0.154, 0.2628, 0.0616], ["O", 0.4578, 0.8163, 0.5605], ["Si", 0.1698, 0.2912, 0.6787], ["O", 0.0342, 0.2341, 0.9955], ["O", 0.3179, 0.8314, 0.8176], ["O", 0.4326, 0.4715, 0.6624], ["N", 0.8028, 0.1836, 0.9997], ["N", 0.7464, 0.9989, 0.858], ["O", 0.0333, 0.462, 0.8807], ["Si", 0.6757, 0.3795, 0.2505], ["Si", 0.1437, 0.3811, 0.858], ["Si", 0.8286, 0.7168, 0.9283], ["O", 0.3837, 0.0415, 0.7575], ["Si", 0.5108, 0.2251, 0.1188], ["O", 0.5134, 0.1204, 0.0321], ["Si", 0.7962, 0.0883, 0.7538], ["Si", 0.3528, 0.4193, 0.0127], ["Si", 0.3338, 0.6686, 0.1293], ["O", 0.6682, 0.7937, 0.5184], ["N", 0.0669, 0.3236, 0.5758], ["O", 0.8959, 0.9865, 0.0526], ["O", 0.9744, 0.5218, 0.677], ["Si", 0.9972, 0.9211, 0.9943], ["O", 0.9952, 0.3022, 0.3573], ["N", 0.2725, 0.2058, 0.6268], ["O", 0.9562, 0.5111, 0.2492], ["Ba", 0.1723, 0.7815, 0.3795], ["O", 0.9205, 0.4709, 0.4685], ["N", 0.3208, 0.5159, 0.122], ["O", 0.3424, 0.624, 0.7912], ["Si", 0.7834, 0.0434, 0.9968], ["O", 0.3255, 0.6281, 0.4486], ["Si", 0.5678, 0.5077, 0.6475], ["N", 0.6265, 0.4421, 0.7618], ["O", 0.5739, 0.6508, 0.6668], ["Ba", 0.0612, 0.8199, 0.7314], ["N", 0.52, 0.9227, 0.9146], ["O", 0.8017, 0.6529, 0.0514], ["O", 0.5703, 0.9911, 0.4693], ["Si", 0.6694, 0.9039, 0.4306], ["Si", 0.8956, 0.9952, 0.5236], ["Si", 0.9204, 0.4189, 0.3396], ["Ba", 0.0454, 0.6084, 0.0756], ["N", 0.2229, 0.4211, 0.7448], ["O", 0.6477, 0.3231, 0.9176], ["O", 0.6769, 0.5169, 0.2018], ["Si", 0.2899, 0.0578, 0.654], ["O", 0.1927, 0.5017, 0.3219], ["Si", 0.4527, 0.2816, 0.3302], ["Si", 0.443, 0.9327, 0.4846], ["O", 0.7069, 0.7693, 0.889], ["N", 0.0775, 0.0222, 0.9115], ["O", 0.8209, 0.0264, 0.636], ["O", 0.3604, 0.3723, 0.2903], ["O", 0.8015, 0.4238, 0.0476], ["O", 0.3505, 0.0115, 0.5373], ["O", 0.2104, 0.1375, 0.08], ["O", 0.8593, 0.6047, 0.8466], ["Si", 0.569, 0.4462, 0.8911], ["Si", 0.0461, 0.2297, 0.4599], ["O", 0.126, 0.5529, 0.5222], ["O", 0.1596, 0.6831, 0.8991], ["O", 0.5698, 0.3627, 0.3351], ["N", 0.6423, 0.2907, 0.1402], ["O", 0.6168, 0.4767, 0.533], ["Si", 0.4854, 0.8489, 0.255], ["O", 0.7914, 0.3611, 0.3155], ["Si", 0.5774, 0.7804, 0.6208], ["O", 0.1139, 0.9145, 0.079], ["Si", 0.9257, 0.495, 0.7998], ["O", 0.8427, 0.3794, 0.7961], ["O", 0.312, 0.9891, 0.966], ["Si", 0.0196, 0.4644, 0.5621], ["O", 0.9156, 0.1395, 0.8028], ["O", 0.1639, 0.334, 0.178], ["O", 0.9726, 0.8865, 0.5364], ["O", 0.6164, 0.5327, 0.9893], ["Si", 0.6454, 0.8881, 0.8472], ["O", 0.2231, 0.715, 0.1856], ["N", 0.2216, 0.3623, 0.9753], ["Si", 0.3523, 0.4881, 0.7665], ["N", 0.425, 0.4454, 0.8909], ["Si", 0.7136, 0.3291, 0.7879], ["O", 0.6128, 0.8435, 0.3143], ["O", 0.1769, 0.1987, 0.4239], ["O", 0.3622, 0.7084, 0.0025], ["O", 0.6806, 0.9775, 0.0681], ["O", 0.9666, 0.1149, 0.4857], ["Si", 0.5462, 0.985, 0.0426], ["Si", 0.239, 0.5191, 0.4521], ["Si", 0.7366, 0.294, 0.0337], ["Si", 0.3855, 0.9487, 0.8592], ["O", 0.4245, 0.3195, 0.073], ["Ba", 0.5377, 0.5962, 0.3887], ["O", 0.401, 0.8874, 0.3571], ["Si", 0.2903, 0.709, 0.8831], ["O", 0.4096, 0.2244, 0.4434], ["O", 0.1755, 0.9877, 0.6713], ["O", 0.284, 0.3963, 0.4967], ["Si", 0.7258, 0.5359, 0.0756], ["Si", 0.1875, 0.0164, 0.0099], ["O", 0.7128, 0.2013, 0.7341], ["N", 0.1112, 0.2472, 0.7998], ["Si", 0.256, 0.4319, 0.2269], ["N", 0.9469, 0.7982, 0.9372], ["O", 0.6085, 0.8721, 0.7176]]}, "run_times": ["r²SCAN and HSE06 on the channel's crystal in our DFT code (4 atoms): 11 s on 16 vCPUs (Intel Xeon).", "melt, quench and vibrations of the glass with PET-MAD, 6 runs (112 atoms): 2,120 to 2,787 s each on 4 vCPUs (AMD EPYC).", "r²SCAN relaxation of the glass in our DFT code, 6 runs (112 atoms): 194 to 450 s each on 16 vCPUs (Intel Xeon).", "levels of the glass in our DFT code, once with HSE06 and twice with dielectric-dependent PBE0, 6 runs (112 atoms): 291 to 710 s each on 16 vCPUs (Intel Xeon).", "melt and quench of the insulator on the channel with PET-MAD, 10 runs (304 atoms): 687 to 2,940 s each on 16 vCPUs (AMD EPYC, Intel Xeon).", "r²SCAN relaxation of the stack in our DFT code, 10 runs (394 atoms): 501 to 1,030 s each on 16 vCPUs (Intel Xeon)."]}